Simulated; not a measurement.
{"formula": "C6H6N4S4", "space_group": "C2/c", "property": "effective masses", "method": {"name": "r²SCAN+rVV10 without spin–orbit coupling or phonons, as the bare bands' conductivity masses, averaged over each edge's carriers at 300 K", "program": "The DFT code and BoltzTraP2 26.3.1"}, "notes": ["A carrier's mass is the harmonic mean over directions.", "The distance to the next band is the least at one k-point, among the states within 0.1 eV of the edge.", "Coordinates of k are in the reciprocal axes of the conventional cell.", "The remaining notes are on the crystal's structure and ground state.", "In a crystal of molecules, the gap in r²SCAN+rVV10 was typically 35 to 45% narrower than by G₀W₀ in our tests."], "values": {"electron_mass_mₑ": 3.6, "electron_masses_by_direction_mₑ": {"at 2° from a": 1.7, "along b": 4.9, "at 2° from the normal to the ab plane": 24}, "electron_density_of_states_mass_mₑ": 4.1, "effective_density_of_conduction_states_at_300_K_per_cm3": 2e+20, "conduction_bottom_at": "zone-boundary point k = (1, 0, 0)", "distance_to_the_next_conduction_band_eV": 0.0, "hole_mass_mₑ": 8.9, "hole_masses_by_direction_mₑ": {"at 2° from the normal to the ab plane": 4.5, "along b": 11, "at 2° from a": 44}, "hole_density_of_states_mass_mₑ": 12, "effective_density_of_valence_states_at_300_K_per_cm3": 9.9e+20, "valence_top_at": "near k = (0, 0.6, 0)", "distance_to_the_next_valence_band_eV": 0.0}, "structure": {"cell": {"a": 8.252, "b": 6.908, "c": 17.626, "beta": 100.32}, "sites": [["C", "8f", 0.0265, 0.2084, 0.0431], ["C", "8f", 0.0713, 0.3903, 0.086], ["C", "8f", 0.1017, 0.3291, 0.6653], ["H", "8f", 0.0262, 0.0878, 0.0831], ["H", "8f", 0.0971, 0.2156, 0.4913], ["H", "8f", 0.1159, 0.1797, 0.0058], ["N", "8f", 0.208, 0.484, 0.0847], ["N", "8f", 0.2268, 0.3555, 0.6305], ["S", "8f", 0.0511, 0.4989, 0.3552], ["S", "8f", 0.1127, 0.1429, 0.7343]], "relaxed_in": "r²SCAN+rVV10", "starting_structure": "a measured one from the Crystallography Open Database"}, "ground_state": {"method": "r²SCAN+rVV10", "program": "dft", "energy_above_hull_meV_per_atom": 284, "magnetic_order": "none"}, "notes_on_the_results": {"notes": ["The remaining notes are on the crystal's structure and ground state.", "Its volume ends 8% smaller than in the measured structure from which it began. The calculation leaves out thermal and zero-point expansion."], "on_the_method": {"known_error": "We have no test on crystals of molecules or on bands as narrow as its electrons' and holes', whose masses depend strongly on the functional, and whose real carriers often hop as small polarons."}}, "run_times": {"this_property": ["r²SCAN+rVV10 single point with band energies, 6 runs (40 atoms, 24 k-points): from 10 s (bands at 39 k-points) to 74 s (bands at 320 k-points) on 16 vCPUs, summing to 3.8 min.", "BoltzTraP2, band interpolation and Boltzmann transport (40 atoms, 9 bands, 528 irreducible k-points): 5 s on 4 vCPUs (AMD EPYC).", "Together these used 62 vCPU-minutes."]}}